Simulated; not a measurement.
{"formula": "Zn3WN4", "space_group": "Pmn2_1", "property": "spontaneous polarisation and its reversal", "method": {"name": "r²SCAN, by the Berry phase along a path from a relaxed non-polar structure, at 0 K", "program": "The DFT code, with our own scripts for that structure, the path, the branch and the barrier", "known_error": "In our tests on 22 ferroelectric phases, the polarisation at 0 K was typically 28% from the one measured at finite temperature and usually too high, by half or more in all five with barriers under 5 meV per atom. At worst it was 6.6 times the measured one in SrBi₂Ta₂O₉ and 3.5 times in Sn₂P₂S₆, or 1.9 and 2.3 times other published values, which we took up only after seeing those misses. No measurement tests the barrier or the field."}, "notes": ["The polarisation is the change from the reference, a non-polar structure halfway to the reversed crystal, on the one branch that the Berry phase follows over 7 points of a path from there to the crystal, which are interpolated and not relaxed. It is the charge that this route carries, and one that moves other atoms, or turns whole molecules, can give another size or the opposite sign.", "The reference was relaxed with its symmetry held, and is given with its own axes, origin and order of sites.", "The shifts of the crystal's sites run from the reference to the crystal, and are measured from the mean of the N atoms.", "The reference is the top of the path. Another route could be easier.", "The ideal field comes from the path's steepest slope of the energy against the polarisation, with the whole crystal turning over at once. Real crystals switch at far lower fields, by moving the walls between domains, if they don't break down first.", "The values leave out spin–orbit coupling.", "The remaining notes are on the crystal's structure and ground state.", "The gap in r²SCAN is typically 20 to 30% too narrow, by our tests."], "structure": {"cell": {"a": 6.514, "b": 5.635, "c": 5.308}, "sites": [["Zn", "2a", 0, 0.1676, 0], ["Zn", "4b", 0.2486, 0.3324, 0.4992], ["W", "2a", 0, 0.83, 0.4999], ["N", "2a", 0, 0.1433, 0.6162], ["N", "2a", 0, 0.8292, 0.1496], ["N", "4b", 0.2366, 0.6735, 0.6158]], "relaxed_in": "r²SCAN", "starting_structure": "a calculated one from the Materials Project"}, "values": {"spontaneous_polarisation_μC_per_cm2": 131, "switching_barrier_upper_bound_meV_per_atom": 220, "polar_well_depth_upper_bound_meV_per_atom": 220, "ideal_switching_field_upper_bound_MV_per_cm": 39.6, "its_components_along_the_axes_μC_per_cm2": {"c": -131}, "quanta_between_branches_μC_per_cm2": {"c": 43.6}, "shifts_along_the_polarisation_Å": {"Zn1": 0.66, "Zn2": 0.66, "W": 0.66, "N1": 0.04, "N2": -0.13, "N3": 0.05}, "reference_band_gap_eV": 1.46, "reference_energy_above_the_crystal_meV_per_atom": 220, "reference_structure": {"space_group": "Pmmn", "origin_choice": 2, "cell": {"a": 4.604, "b": 6.852, "c": 5.894}, "sites": [["Zn", "2a", 0.25, 0.25, 0.1696], ["Zn", "4e", 0.25, 0.5029, 0.6662], ["W", "2b", 0.25, 0.75, 0.1682], ["N", "2a", 0.25, 0.25, 0.8304], ["N", "2b", 0.25, 0.75, 0.8522], ["N", "4e", 0.25, 0.5134, 0.3254]]}}, "ground_state": {"method": "r²SCAN", "program": "dft", "energy_above_hull_meV_per_atom": 0, "magnetic_order": "none"}, "notes_on_the_results": {"notes": ["The path has a gap at every point that was calculated."]}, "run_times": {"this_property": ["r²SCAN relaxation, 2 runs (16 atoms, 48 k-points): 31 s (2 steps) and 93 s (10 steps) on 4 vCPUs (Intel Xeon).", "r²SCAN single point (16 atoms, 192 k-points): 39 s on 4 vCPUs (Intel Xeon).", "r²SCAN single point with band energies (16 atoms, 48 k-points, bands at 87 k-points): 4 s on 16 vCPUs (AMD EPYC).", "r²SCAN single point with band energies (16 atoms, 48 k-points, bands at 28 k-points): 16 s on 4 vCPUs (Intel Xeon).", "r²SCAN single point with Berry-phase polarisation, 7 runs (16 atoms, 210 k-points): 67 s to 2.4 min each on 4 vCPUs (Intel Xeon), summing to 11 min.", "Together these used 58 vCPU-minutes."]}}